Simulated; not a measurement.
{"formula": "YGe2", "space_group": "Cmcm", "property": "optical response and colour of a metal", "method": {"name": "r²SCAN", "program": "dft", "known_error": "In our tests on 21 metals, its reflectance near 633 nm missed the measured one by 4 percentage points in the median, but by 19 to 28 in copper, TiN and AuAl₂, and in an earlier test by 38 in VN."}, "notes": ["The spectrum is that of independent particles, without local fields or spin–orbit coupling. The free electrons' damping isn't calculated, but taken as 0.1 eV. The transitions between bands are smeared by 0.1 eV, and their lifetimes, which would smooth peaks and dips, are left out.", "A reflectance is a flat surface's at normal incidence, and the colour is that of its mirror reflection in daylight. They and ε are means over polarisations. The film is free-standing and has that mean ε, and the sunlight is AM1.5G. The sphere is far smaller than the wavelength, and a value for a range is a mean over photon energy.", "The lowest plasmon is taken as the first energy at which ε₁ rises through zero with an ε₂ under 2, or under 5 if that zero is sharp. The strongest peak of energy loss can lie far higher. Over 8 eV ε₁ often grazes zero, so the plasmon can be many eV wide, and another zero could have counted. Its energy hasn't been tested against measurement."], "structure": {"cell": {"a": 3.992, "b": 16.644, "c": 3.881}, "sites": [["Y", "4c", 0, 0.1068, 0.25], ["Ge", "4c", 0, 0.4526, 0.25], ["Ge", "4c", 0, 0.7455, 0.25]], "relaxed_in": "r²SCAN", "starting_structure": "a guess, made by putting other elements into another crystal's structure, and relaxing or resizing it with learned potentials"}, "values": {"unscreened_plasma_energy_of_free_electrons_eV": 5.35, "least_unscreened_plasma_energy_over_polarisations_eV": 2.84, "polarisation_of_plasmon_and_onset": "along c", "lowest_plasmon_eV": 15.62, "interband_onset_eV": null, "reflectance_percent": {"450 nm": 46, "550 nm": 47, "633 nm": 54, "650 nm": 55}, "permittivity_at_633_nm": {"ε1": -3.8, "ε2": 14}, "interband_ε2": {"0.5 eV": 52, "0.75 eV": 32, "1 eV": 20, "1.25 eV": 20, "1.5 eV": 19, "2 eV": 13, "3 eV": 11, "5 eV": 11}, "plasmonic_quality_−ε1/ε2_at_633_nm": 0.27, "colour_CIELAB": {"L*": 75, "a*": 4, "b*": 3, "C*": 5}, "sunlight_absorbed_by_an_opaque_piece_percent": 41, "daylight_through_a_10_nm_film_percent": 34, "width_of_hyperbolic_range_eV": 0.0, "absorption_of_a_small_sphere_in_water_um2_per_um3": {"400 to 700 nm": 18, "700 to 1350 nm": 5.9}, "mean_interband_ε2_from_800_to_2500_nm": 27}, "ground_state": {"method": "r²SCAN", "program": "dft", "energy_above_hull_meV_per_atom": 33, "magnetic_order": "none"}, "notes_on_the_results": {"notes": ["The free electrons' plasma energy is 5.35 eV (5.9 along a, 2.8 along b and 6.5 along c). The plasmon is given for light polarised along c, where the crystal conducts best. That polarisation's ε₁ first rises through zero at 2.91 eV, but with an ε₂ of 9.2 that is too damped to count as a plasmon. The lowest zero that is sharp, or has little loss, is the plasmon at 15.62 eV.", "Up to 8 eV, the mean ε₂ of the transitions between bands has a local peak of 14 at 3.7 eV. For light polarised along c, the ε₂ of the transitions between bands is already over 1 at 0.3 eV, the lowest energy that is looked at, so no onset is given. A clear window, in which it stays under 1 just above the plasmon, is looked for only where the plasmon lies under 5 eV.", "At 633 nm, by axis, ε is −6.7 + 13i along a, 3.5 + 12i along b and −8.1 + 18i along c. Depending on the polarisation, it reflects 59% along a, 41% along b and 62% along c, a contrast of 21 points.", "The absorption of a small sphere of it in water has no strong, clear peak between 0.5 and 5 eV, but rises to 48 μm² per μm³ by 5 eV. The sphere's plasmon needs ε₁ near −3.5 and a small ε₂.", "From 0.69 eV to 3.41 eV, ε₁ is negative for one polarisation and positive for another, and that is the widest of several such stretches. But to count as hyperbolic it has to be larger in size than ε₂ in both, and no such range is 0.05 eV wide. Within that stretch it comes nearest at 2.17 eV, where ε is −3.4 + 12i along a, 5.2 + 11i along b and −6.0 + 13i along c."]}, "run_times": {"this_property": ["r²SCAN single point with independent-particle optics (6 atoms, 512 k-points, 48 empty bands): 14 min on 4 vCPUs (AMD EPYC)."]}}